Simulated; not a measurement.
{"formula": "ZrNbTe4", "space_group": "C2/m", "property": "plasma frequency and Fermi velocity", "method": {"name": "r²SCAN+rVV10", "program": "The DFT code and BoltzTraP2 26.3.1", "known_error": "In our tests on 28 metals, its plasma frequencies missed the measured ones by 13% in the median and were mostly too high, most of all in the magnets Fe and FeSn, at 1.7 and 2.6 times the measured."}, "notes": ["BoltzTraP2 interpolated the bands from 352 irreducible k-points. The sums over the Fermi surface are at 300 K, without spin–orbit coupling. The plasma frequency is Drude's, unscreened. All electrons are taken to have one mean free path λ, which isn't calculated. Correlations that make electrons heavier are left out."], "structure": {"cell": {"a": 15.107, "b": 3.826, "c": 6.633, "beta": 115.82}, "sites": [["Zr", "2a", 0, 0, 0], ["Nb", "2d", 0, 0.5, 0.5], ["Te", "4i", 0.1315, 0, 0.791], ["Te", "4i", 0.3665, 0, 0.6943]], "relaxed_in": "r²SCAN+rVV10", "starting_structure": "a calculated one, made by putting other elements into a structure from the Materials Project or the Crystallography Open Database and relaxing it with the learned potential PET-OMat"}, "values": {"plasma_frequency_eV": 3.36, "rms_fermi_velocity_1e5_m_per_s": 4.84, "resistivity_times_mean_free_path_1e-16_ohm_m2": 22.1, "lowest_plasma_frequency_eV": 1.55, "highest_plasma_frequency_eV": 4.05, "resistivity_times_mean_free_path_along_best_axis_1e-16_ohm_m2": 15.7, "resistivity_times_mean_free_path_along_worst_axis_1e-16_ohm_m2": 82.7}, "ground_state": {"method": "r²SCAN+rVV10", "program": "dft", "energy_above_hull_meV_per_atom": 47, "magnetic_order": "none"}, "notes_on_the_results": {"notes": ["The plasma frequency is 4.05 eV at 2° from c, 3.87 along b and 1.55 at 2° from the normal to the bc plane, with a root mean square of 3.36. On their own k-mesh, these sums have 0.53 states per eV and atom at the Fermi level.", "The resistivity times λ is 15.7 × 10⁻¹⁶ Ω m² along c, 16.8 along b and 82.7 normal to the bc plane, with a harmonic mean of 22.1."]}, "run_times": {"this_property": ["r²SCAN+rVV10 single point with band energies, 3 runs (6 atoms, 240 k-points): from 8 s (bands at 121 k-points) to 10 s (bands at 320 k-points) on 16 vCPUs (AMD EPYC), summing to 28 s.", "BoltzTraP2, band interpolation and Boltzmann transport, 2 runs (6 atoms, 5 bands): 3 s (121 irreducible k-points) and 3 s (352 irreducible k-points) on 4 vCPUs (Intel Xeon).", "Together these used 7.9 vCPU-minutes."]}}